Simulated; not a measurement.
{"film": "amorphous In–Ga–Zn oxide (In:Ga:Zn = 3:1:2)", "defect": "one added H", "method": "Plane-wave PAW DFT in VASP 6.6.1, with the potentials In_d, Ga_d_GW, Zn, O and H, at 450 eV, in a periodic amorphous cell of about 72 metal atoms, made self-consistent at the one k-point (¼, ¼, ¼). Each run begins with a rough one in PBEsol, which in a charged cell gives a BRMIX warning, as it starts from neutral atoms. Every run is a single point at a structure that r²SCAN relaxed in our DFT code, in a cell that a learned potential had quenched. A defect's structure is a minimum from a search about one site. It needn't be the lowest there, nor its charge the stable one. The cell has one defect for about 100 O, and a uniform background cancels any charge. Its O are matched to the perfect film's by the least movement, which also names any vacant site, and a distance from the defect is from the nearest of that site and its H. r²SCAN and LAK are meta-GGAs, and HSE06 is a screened hybrid. A shift is a core electron's binding energy, as XPS sees it, less its element's mean in the perfect cell. An initial-state shift has no hole, and is that of the depth of r²SCAN's 1s level, for the metals too. A shift with the hole comes from the cost in total energy of taking an electron from one atom's O 1s, In 3d, Ga 2p or Zn 2p shell and out of the cell, while the valence electrons relax, without spin, and the atoms and the other core electrons are held. That cost less the 1s level's depth is set against its mean over eight O, or two atoms of that metal, drawn at random from the perfect cell, and the difference is added to the initial-state shift. A defect's cell is aligned with the perfect one on the levels of the half of the atoms that lie furthest from the defect. The atoms described are any hydroxyl's O, the nearest metal to any H on metal and, where electrons are trapped, the nearby metal or pair of metals whose spheres gain most s electrons in r²SCAN. Beside an H, those must also match the metals that hold the electrons in our DFT code. If that leaves no O or no metal, the most changed one is added, which is that within 4 Å whose 1s level the defect moves most, up or down. In, Ga and Zn count as bonded to O within 2.65, 2.35 and 2.5 Å, and to H within 2.45, 2.2 and 2.25, and H to O within 1.3.", "film's_making": "The film is modelled by 7 cubic, periodic and stoichiometric cells of 168 atoms, with no surface and no hydrogen of their own. A learned potential cooled each from a melt, at 10 K/ps from 1,900 to 700 K, at no pressure. 1 more of this film's cells was dropped for beginning to crystallise. r²SCAN relaxed the cells to zero pressure, though a cube keeps a shear stress of about 1 GPa, and aged them: it put a vacancy (neutral, and +2) or a proton at each O, or a hydride beside each metal atom, relaxed, undid that and relaxed again, and kept any form that was over 0.04 eV lower with no O–O or metal–metal bond. A wider search can still find lower ones. A sputtered or ALD film isn't made so, and its structure may differ.", "known_errors": "An initial-state shift can have the wrong sign beside a defect: in our first 450 or so defects, r²SCAN's hole added 0.4 to 1.0 eV at a hydroxyl, and took 0.3 to 1.0 eV from a metal with trapped electrons, 0.2 ± 0.1 from a hydride's metal and 0.1 ± 0.2 from an O beside a vacancy. Beside a charged defect that was alone, with no free carriers, the shifts would be roughly 0.2 eV higher for each positive charge and lower for each negative one, which can be 100% of them, and that isn't added. The few drawn atoms leave the zero of the shifts with a hole unsure by about 0.04 eV, or 8% of a shift of 0.5 eV. In five defects' cells, a cutoff of 600 eV or four k-points moved r²SCAN's shifts by at most 0.01 eV, or 2% of their mean size. Between gases, such shifts were within about 5% of those of PySCF with all electrons, though each metal had only two or three gases. No larger cell was tried, and no second code has repeated a film.", "lab_check": "Against hydroxyls' measured O 1s shifts in eight crystalline hydroxides and oxyhydroxides, r²SCAN's were 14% (0.16 eV) off on average, mostly too small, which passes our bar of 25%. LAK's and HSE06's were 12% off. In amorphous InGaZnO₄, ZnGa₂O₄ and ZnAl₂O₄, seven separations of O 1s from a metal's line, less the same in that metal's own oxide, were 92% (0.23 eV) off in r²SCAN, which misses that bar, though the sources themselves scatter by 0.1 to 0.3 eV. The shifts of metal–metal bonds in GaSe and InSe had the right sign and were 33% too small, but are too few for a test. No shift at a vacancy or a hydride was checked.", "series": "XPS shifts: added H atoms in amorphous In–Ga–Zn oxide (In:Ga:Zn = 3:1:2)", "cell": {"name": "cell 7, site 103", "atoms_with_no_defect": "In36 Ga12 Zn24 O96", "side_Å": 12.89, "film's_density_g/cm³": 6.19}, "charge": "−1", "hydrogen_is": "H on metal", "atoms_within_4_Å_of_the_defect_or_described_below,_by_their_numbers_in_this_cell,_xyz_in_Å": "H 168: 0.00 0.00 0.00; In 5: -1.60 -0.73 0.30; In 8: 0.81 1.39 1.29; O 102: -0.52 2.46 0.11; O 140: 2.27 -0.13 1.16; Zn 60: 1.57 -2.04 0.58; O 78: 0.18 -2.66 -0.72; O 99: -1.87 -0.64 -1.97; O 114: -0.76 -2.04 1.80; O 103: 1.61 -0.49 -2.45; O 113: 2.08 2.12 -0.61; O 110: -0.27 0.53 2.99; Ga 46: 0.49 2.71 -1.42; In 24: 3.04 0.18 -0.87; O 137: -2.85 0.67 1.22; O 144: -0.25 1.73 -2.78; In 10: -0.27 -1.86 -2.74; Ga 45: -1.97 1.11 -2.62; O 151: -2.79 -2.47 -0.15; In 28: 0.60 -1.60 3.45; In 31: -2.54 2.87 0.52; In 23: -1.25 -3.68 0.60; O 129: -3.02 2.07 -1.48; O 96: 3.16 -2.20 -1.07", "about_this_form": ["This form came from a search for H on metal, which usually isn't the lowest at this charge: in r²SCAN a hydroxyl beside a metal–metal bond is often lower."], "atoms": [{"line": "O 1s of atom 102", "is": "the most changed O within 4 Å", "neighbours_(and_how_many_O_each_metal_has)": "Ga at 1.85 Å (4 O), In at 2.08 Å (5 O), In at 2.10 Å (6 O)", "from_the_defect_Å": 2.51, "in_the_perfect_film": "Ga at 1.88 Å (4 O), In at 2.08 Å (5 O), In at 2.13 Å (6 O)", "moved_from_there_Å": 0.45, "initial-state_shift_in_r²SCAN_eV": -0.45, "of_which_the_change_from_the_perfect_film_eV": -0.41, "shift_with_the_hole_eV": {"r²SCAN": -0.24, "LAK": -0.24, "HSE06": -0.23}}, {"line": "In 3d of atom 5", "is": "the nearest metal to an H on metal", "neighbours": "O at 2.08, 2.16, 2.16 and 2.29 Å; H at 1.79 Å; nearest metal In at 2.99 Å", "from_the_defect_Å": 1.79, "in_the_perfect_film": "O at 2.12, 2.17, 2.19, 2.26 and 2.34 Å; nearest metal In at 3.04 Å", "moved_from_there_Å": 0.28, "initial-state_shift_in_r²SCAN_eV": 0.25, "of_which_the_change_from_the_perfect_film_eV": -0.41, "shift_with_the_hole_eV": {"r²SCAN": 0.07, "LAK": 0.08, "HSE06": 0.07}}], "other_atoms_within_4_Å": {"columns": "the atom (and its neighbours), its distance from the defect in Å, its initial-state shift in r²SCAN, and the change in that from the perfect film, in eV", "rows": ["In 8 (5 O and 1 H, was 5 O) 2.06 -0.31 -0.31", "O 140 (In2Zn2, was In3Zn) 2.55 -0.07 0.03", "Zn 60 (4 O, was 5 O) 2.64 0.32 0.48", "O 78 (In3Zn) 2.76 0.11 0.25", "O 99 (In2GaZn) 2.79 0.55 -0.12", "O 114 (In3, was In3Zn) 2.82 -0.48 -0.28", "O 103 (In4) 2.97 0.03 0.20", "O 113 (In2GaZn) 3.04 0.14 -0.14", "O 110 (In4) 3.05 0.29 -0.11", "Ga 46 (4 O) 3.10 -0.13 -0.15", "In 24 (6 O) 3.16 0.12 0.05", "O 137 (In3Zn) 3.17 0.26 0.04", "O 144 (InGa2) 3.29 0.21 0.09", "In 10 (6 O) 3.32 0.25 0.24", "Ga 45 (4 O) 3.46 -0.17 0.03", "O 151 (In2Zn2) 3.73 0.11 0.16", "In 28 (5 O) 3.85 0.05 -0.15", "In 31 (6 O) 3.87 -0.54 -0.07", "In 23 (5 O) 3.94 0.40 0.00", "O 129 (InGa2) 3.95 0.12 0.01", "O 96 (In2GaZn, was In2Ga) 4.00 0.15 0.10"]}, "initial-state_shifts_in_r²SCAN_of_the_cell's_96_O": {"mean_change_from_the_perfect_film_of_the_13_within_4_Å_eV": -0.01, "greatest_eV": {"here": 0.7, "at_the_same_sites_in_the_perfect_film": 0.93}, "number_over_+0.8_eV": {"here": 0, "at_the_same_sites_in_the_perfect_film": 1}}, "rough_addition_to_the_shifts_beside_the_defect_if_it_were_alone,_with_no_background_or_free_carriers,_as_a_point_charge_in_the_film's_calculated_static_permittivity_eV": -0.19, "mean_seconds_for_one_hole_on_16_vCPUs,_with_the_last_two_starting_from_r²SCAN's_orbitals": {"the start in PBEsol": 196, "r²SCAN": 316, "LAK": 386, "HSE06": 2254}, "run_times": ["r²SCAN ground state, with core levels and field gradients, in VASP, 2 runs (168 to 169 atoms): 616 to 721 s each on 16 vCPUs (AMD EPYC).", "single points with a core hole in r²SCAN, then LAK, then HSE06, in VASP, 2 runs (169 atoms): 2,915 to 3,390 s each on 16 vCPUs (AMD EPYC, Intel Xeon).", "LAK ground state, with core levels and field gradients, in VASP (169 atoms): 639 s on 16 vCPUs (Intel Xeon).", "HSE06 ground state, with core levels and field gradients, in VASP (169 atoms): 3,176 s on 16 vCPUs (AMD EPYC)."]}